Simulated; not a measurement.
{"formula": "CaAcAsH2", "space_group": "Cmcm", "property": "relaxed structure and formation energy", "method": {"name": "r²SCAN", "program": "dft", "known_error": "On compounds other than oxides and halides in our tests, it missed measured formation enthalpies by 0.06 eV per atom and volumes by 1.6% on average."}, "notes": ["A learned potential took the relaxation's first steps, and DFT finished it. No distortion of lower symmetry was looked for, except any that an order of spins or orbitals brings, so the crystal may be unstable against one.", "The values with spin–orbit coupling rest on a further run, with no atom moved. All the others leave it out.", "The hull is built from a list of measured and predicted phases of these elements, in the same method. Most of those were relaxed by a learned potential and then loosely by DFT, which in a few left the potential's cell as it was.", "The formation energy leaves out zero-point energy, which matters with so much hydrogen.", "The formation energy is relative to fcc Ca, fcc Ac, black As (not its usual form) and H₂ molecules.", "Our list of phases has no other structure of this formula, so none was compared.", "Actinium has no stable isotope, so this crystal is radioactive."], "structure": {"cell": {"a": 4.202, "b": 12.181, "c": 7.647}, "sites": [["Ca", "4a", 0, 0, 0], ["Ac", "4c", 0, 0.2683, 0.25], ["As", "4c", 0, 0.5643, 0.25], ["H", "8f", 0, 0.1839, 0.5686]], "relaxed_in": "r²SCAN", "before_relaxation": {"source": "a calculated one from the Alexandria database", "space_group": "Cmcm", "cell": {"a": 4.229, "b": 12.212, "c": 7.527}, "sites": [["Ca", "4a", 0, 0, 0], ["Ac", "4c", 0, 0.2705, 0.25], ["As", "4c", 0, 0.568, 0.25], ["H", "8f", 0, 0.1839, 0.5689]]}}, "values": {"formation_energy_eV_per_atom": -1.102, "energy_above_hull_meV_per_atom": 15, "cohesive_energy_eV_per_atom": 3.73, "band_gap_eV": 0.73, "gap_is_direct": false, "least_direct_gap_eV": 1.02, "density_g_per_cm3": 5.84, "volume_Å3_per_atom": 19.57, "magnetic_order": "none", "formation_energy_with_spin_orbit_eV_per_atom": -1.1, "band_gap_with_spin_orbit_eV": 0.72, "least_direct_gap_with_spin_orbit_eV": 1.01, "dimensions_of_bonding": 3, "is_polar": false, "nearest_neighbours_Å": {"Ca–H": 2.3, "Ac–H": 2.58, "Ca–As": 2.95}, "neighbours": {"Ca": "2 H at 2.30 Å (180° apart) and 4 As at 2.95 Å [CaH₂As₄ octahedron, angles 84 to 96°]", "Ac": "6 H (4 at 2.58 and 2 at 2.64 Å) and 3 As (2 at 3.25 and 1 at 3.61 Å)", "As": "4 Ca at 2.95 Å and 3 Ac (2 at 3.25 and 1 at 3.61 Å)", "H": "1 Ca at 2.30 Å and 3 Ac (2 at 2.58 and 1 at 2.64 Å)"}, "shortest_distances_of_other_pairs_Å": {"Ca–Ac": 3.79, "Ca–Ca": 3.82}, "lowest_mixture_of_other_formulas": [{"formula": "CaH2", "space_group": "Pnma", "share_of_atoms": 0.6, "formation_energy_eV_per_atom": -0.673, "structure_is_from": "the Materials Project"}, {"formula": "AcAs", "space_group": "Fm-3m", "share_of_atoms": 0.4, "formation_energy_eV_per_atom": -1.782, "structure_is_by_analogy": true}], "energy_above_that_mixture_meV_per_atom": 15}, "notes_on_the_results": {"notes": ["Through its 4 As and 2 H, Ca shares faces with 2 Ac, edges with 4 Ca and 4 Ac, and corners with 4 Ca (Ca–As–Ca 149°) and 4 Ac. Through its 3 As and 6 H, Ac shares faces with 2 Ca and 2 Ac, edges with 4 Ca and 4 Ac, and corners with 4 Ca and 4 Ac.", "No moments survive from a start with parallel spins.", "The band gap is indirect, from the zone-boundary point k = (0, 1, 0) to a point near k = (0.44, 1, 0). The least direct gap lies at the zone-boundary point k = (0, 1, 0). Here k is in the reciprocal axes of the conventional cell.", "At its size, the gap in r²SCAN is typically 20 to 40% too narrow, by our tests, and can be under half the real one."]}, "run_times": {"relaxation_and_ground_state": ["The learned potential PET-MAD, first guess at the structure, which DFT may not use (10 atoms): 12 s on 4 vCPUs (Intel Xeon).", "r²SCAN single point, 4 runs (10 atoms): from 9 s (72 k-points) to 37 s (48 k-points, spin-polarised) on 4 vCPUs (Intel Xeon), summing to 92 s.", "r²SCAN relaxation (10 atoms, 96 k-points, 7 steps): 82 s on 4 vCPUs (Intel Xeon).", "r²SCAN single point with band energies (10 atoms, 120 k-points, bands at 120 k-points): 14 s on 16 vCPUs (Intel Xeon).", "r²SCAN single point with band energies (10 atoms, 120 k-points, bands at 11 k-points): 17 s on 4 vCPUs (Intel Xeon).", "r²SCAN+SOC single point with band energies (10 atoms, 72 k-points, bands at 11 k-points): 38 s on 16 vCPUs (Intel Xeon).", "Together these used 27 vCPU-minutes."]}}